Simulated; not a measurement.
{"formula": "SnS2", "space_group": "P-3m1", "property": "how the gap and the moments change with volume and pressure", "method": {"name": "a calculation under pressure, starting from the crystal as relaxed in r²SCAN", "program": "VASP 6.6.1", "run_in": "r²SCAN", "as_run": ["VASP calculated the response to pressure, in r²SCAN."], "in_general": "The crystal is held at 2% less and more volume, or 1% if its gap is narrow, with its shape and atoms relaxed, in the ground state's own method and magnetic order. The gap is that method's own, and not a hybrid's. No slope counts where the two sides differ widely, as when another band edge or spin state takes over. Our DFT code or VASP gives each cell's forces, stress, moments and levels. Our DFT code relaxes the atoms, and our own scripts do so for VASP, whose stress they correct for its cutoff. They also choose the cells and take differences."}, "notes": ["These calculations were built for searches that have targets. A number that is said to meet or count for no target, or not to be judged, is one that we don't rely on."], "values": {"gap's_slope_with_the_logarithm_of_the_volume_in_eV": null, "gap's_slope_with_pressure_in_meV_per_GPa": null, "least_direct_gap's_slope_with_the_logarithm_of_the_volume_in_eV": -0.37, "growth_of_the_moments_for_1%_more_volume_in_%": null, "bulk_modulus_under_hydrostatic_pressure_in_GPa": null}, "structure": {"cell": {"a": 3.675, "c": 6.257}, "sites": [["Sn", "1a", 0, 0, 0], ["S", "2d", "1/3", "2/3", 0.2336]], "relaxed_in": "r²SCAN", "starting_structure": "a measured one from the Crystallography Open Database"}, "notes_on_the_results": {"notes": ["VASP calculated the response to pressure, in r²SCAN.", "Under pressure: with 2% less and more volume (steps of 0.02 in ln V), and the shape and atoms relaxed, the pressure changes by +0.30 and −0.19 GPa, which is a bulk modulus of 12.0 GPa. Each 1% of volume changes a by 0.04% and c by 0.92%. Since layers, chains and molecules are too easily squeezed without dispersion forces, that modulus can't be trusted, and nor can a slope per GPa, so neither counts for a target.", "The r²SCAN gap changes by −25 meV when squeezed and by +9 meV when stretched. Those make no single slope. The squeezed side alone gives a dE/d ln V of 1.25 eV and the stretched side 0.44, and neither counts for a target.", "The least direct gap changes by +9 meV when squeezed and by −6 meV when stretched, so its dE/d ln V is −0.37 eV and its dE/dP is 30.8 meV per GPa."]}, "run_times": {"this_calculation": ["The learned potential PET-OMat, finite-difference Hessian to precondition DFT's relaxation, 5 runs (3 atoms): 7 to 9 s each on 4 vCPUs (AMD EPYC), summing to 41 s.", "VASP, r²SCAN relaxation in a fixed cell, 5 runs (3 atoms, 600 k-points): from 30 s (1 step) to 1.7 min (3 steps) on 4 vCPUs (AMD EPYC), summing to 5.0 min.", "VASP, r²SCAN single point with band energies, 3 runs (3 atoms, 144 k-points, bands at 43 k-points): 27 to 29 s each on 4 vCPUs (AMD EPYC), summing to 84 s.", "Together these used 28 vCPU-minutes."]}}